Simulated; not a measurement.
{"property": "XPS core-level shifts at a defect", "host": "wurtzite GaN", "formula": "GaN", "space_group": "P6_3mc", "defect": "Al on a site of Ga next to Si on a site of Ga", "symbol": "Al_Ga–Si_Ga(+1)", "charge": 1, "series": ["Core-level shifts of Al in wurtzite GaN", "Core-level shifts of Si in wurtzite GaN", "Core-level shifts of the host's atoms around a guest on a site of Ga next to Si on a site of Ga in wurtzite GaN"], "method": "Every value is calculated by DFT, and not measured, in the plane-wave PAW program VASP 6.6.1. The cell has 156 sites, on a lattice from r²SCAN in our DFT code, with one mean-value k-point, a cutoff of 410 eV, a finer grid for the density than usual and the PAW files Al_GW, Ga_d_GW, N and Si_GW. The start is the lowest state of this charge in an earlier search of many sites, shapes and spins, in r²SCAN and HSE06. Its relaxation is in the meta-GGA r²SCAN, as a closed shell. That state's bonds, charges and core levels are used to choose at most three atoms, within 5.5 Å of the defect. On that structure, r²SCAN, the screened hybrid HSE06 and the GGA PBEsol give each one's binding energy as the difference of two total energies (ΔSCF), without and with a whole core hole. Its electron leaves the cell, the valence electrons relax, and the atoms and the other core electrons are held. The hole has no spin, and there is no spin–orbit coupling. Such an energy holds a constant of the PAW file, so only its shift is given, from a reference in the same supercell. Our own code aligns each cell with the perfect one by its far atoms' core levels, and takes out the potential of a charged defect's images, as Kumagai and Oba's point charges (Phys. Rev. B 89, 195205) in the crystal's calculated static permittivity. Bader charges are from critic2, with the smooth valence density summed in the whole density's basins, so they can differ from all-electron ones. The warm-ups start from neutral atoms' density, which in a charged cell draws a harmless warning from VASP's mixer (BRMIX).", "definitions": "A positive shift is to a higher binding energy. It's that between two peaks of one sample, with one Fermi level, in the limit of few defects. A defect that moves the Fermi level also moves all the peaks together, which isn't counted. A charged defect's own potential is counted, with no screening by free carriers or by a nearby defect of the other sign. The initial-state part is from the Kohn–Sham core level in the ground state, and the screening part is the rest, which is negative where the electrons screen the hole better than at the reference. The final state is the one that an SCF with a closed shell reached, and there are no satellites, widths or intensities. Few atoms lie beside a dilute defect, so a shift doesn't show that its peak could be seen. A small v is a vacancy.", "lab_check": "This method missed its lab check, whose mark was a mean miss of 25%. On 36 shifts of a host's atom with one or two known bonds changed, r²SCAN's mean miss was 0.63 eV, or 56% of the measured shifts' mean size (59% in HSE06 and 52% in PBEsol). Of the 34 that were measured at 0.3 eV or more, it gave 33 the right sign and 1 almost no shift, but it gave the smaller shift of Si–H in silicon the wrong sign. All are lines of O, C, Si, Ge or As, so no metal's line was checked, and none was measured at a lone defect in a bulk crystal. They are of the same bond at a surface, at an interface or in a film, where its strain, screening and charge differ. Our shift was too large in 13 of the 14 where our defect was charged (mostly O–H), and too small in 15 of the 22 where it was neutral. On 6 shifts between two forms of a guest, mostly in heavily doped or implanted samples, r²SCAN's mean miss was 2.55 eV (89%), with every sign right. Most of that miss is from two shifts in SiO₂ between forms of opposite charge, which it made about 2.5 times too large.", "known_error": "In our tests in r²SCAN, a cell about twice as large moved 35 shifts at 16 charged defects by a mean 0.02 eV (1.5% of their mean size) and at most 0.08, and 12 shifts at 6 neutral ones by a mean 0.04 eV (6%) and at most 0.15, at a deep defect in silicon. A cutoff of 600 eV with harder PAW files for the light elements moved 20 shifts by a mean 0.01 eV (0.7%). Like atoms' core levels in the perfect cells differ by up to 0.04 eV, and mostly by under 0.01, so a shift of under 0.1 eV means little. Searching 61 defects again, with three times the random moves, found a lower state at 7 of their 183 stable charges (4%).", "notes": ["In our tests on a few gas molecules, the frozen core of this PAW file for Al put two Al 2p shifts a mean 0.15 eV (12%) off all-electron ΔSCF's in PySCF.", "In our tests on a few gas molecules, the frozen core of this PAW file for Si made Si 2p shifts about 10% larger than all-electron ΔSCF's in PySCF with bonds to F or Cl, and about 20% with bonds to O."], "lines": [{"line": "Al 2p", "atom": "Al1", "which": "the defect's own Al", "neighbours_in_r²SCAN": "4 N at 1.88 to 1.95 Å", "Bader_charge_in_r²SCAN_e": 2.41, "against": "the line of Al_Ga(0) in the same crystal", "shift_eV": {"r²SCAN": 0.57, "HSE06": 0.58, "PBEsol": 0.55}, "agreement_between_methods": "The three methods agree on the sign. They span 0.03 eV, or 5% of their mean size.", "parts_in_r²SCAN_eV": {"initial_state": 0.56, "screening": 0.01}, "alignment_and_images_included_in_r²SCAN_eV": 0.33, "reference_sites_in_r²SCAN": [{"neighbours": "4 N at 1.89 to 1.90 Å", "Bader_charge_e": 2.41}]}, {"line": "Si 2p", "atom": "Si2", "which": "the defect's own Si", "neighbours_in_r²SCAN": "4 N at 1.78 to 1.79 Å", "Bader_charge_in_r²SCAN_e": 3.04, "against": "the line of Si_Ga(+1) in the same crystal", "shift_eV": {"r²SCAN": 0.02, "HSE06": 0.02, "PBEsol": 0.02}, "agreement_between_methods": "The three methods agree that it's within 0.1 eV of zero. They span 0.00 eV.", "parts_in_r²SCAN_eV": {"initial_state": 0.02, "screening": 0.0}, "alignment_and_images_included_in_r²SCAN_eV": -0.01, "reference_sites_in_r²SCAN": [{"neighbours": "4 N at 1.78 to 1.79 Å", "Bader_charge_e": 3.04}]}, {"line": "N 1s", "atom": "N6", "which": "the N whose bonds the defect changes most, or one of several such, which is on or near a site of its own, 1.8 Å from the nearest part of the defect", "neighbours_in_r²SCAN": "1 Si at 1.79 Å, 1 Al at 1.95 Å and 2 Ga at 2.02 Å", "Bader_charge_in_r²SCAN_e": -2.03, "against": "the line of N in the perfect crystal", "shift_eV": {"r²SCAN": 0.85, "HSE06": 0.86, "PBEsol": 0.79}, "agreement_between_methods": "The three methods agree on the sign. They span 0.07 eV, or 8% of their mean size.", "parts_in_r²SCAN_eV": {"initial_state": 0.62, "screening": 0.23}, "alignment_and_images_included_in_r²SCAN_eV": 0.33, "reference_sites_in_r²SCAN": [{"neighbours": "4 Ga at 1.95 Å", "Bader_charge_e": -1.61}]}], "structure_in_r²SCAN": {"shape": "One Al lies on a 4-fold site of Ga, with 4 N at 1.88 to 1.95 Å. One Si lies on a 4-fold site of Ga, with 4 N at 1.78 to 1.79 Å. Those two atoms are 3.15 Å apart.", "largest_force_eV_per_Å": 0.04, "triplet_above_the_closed_shell_at_this_structure_and_k_point_eV": 3.15, "nearest_and_most_shifted_atoms": {"columns": "atom, x, y and z (Å from the defect's middle), Bader charge (e), and initial-state shift (eV; Al 2p, Ga 2p, N 1s and Si 2p) from its own site in the perfect crystal, or for one of the defect's own atoms from its reference", "rows": ["Al1 -0.795 0.459 1.277 +2.41 +0.56", "Si2 0.795 -0.459 -1.277 +3.04 +0.02", "N3 -0.655 0.378 -1.875 -1.86 +0.75", "N4 2.250 0.377 -1.866 -1.86 +0.78", "N5 0.800 -2.139 -1.865 -1.86 +0.78", "N6 0.760 -0.438 0.514 -2.03 +0.62", "N7 -2.338 -0.440 0.685 -1.81 +0.15", "N8 -0.789 2.246 0.685 -1.81 +0.15", "N9 -0.777 0.449 3.175 -1.80 +0.17", "Ga10 -2.367 -0.477 -1.264 +1.61 +0.53", "Ga11 -0.773 2.290 -1.266 +1.61 +0.54", "Ga12 2.391 0.463 1.286 +1.61 +0.54", "Ga13 0.797 -2.300 1.288 +1.61 +0.54", "Ga14 -3.966 0.459 1.312 +1.62 +0.27", "Ga15 2.368 2.296 -1.276 +1.62 +0.51", "Ga16 -2.381 3.206 1.311 +1.62 +0.28"]}, "references": {"Al_Ga(0)": "One Al lies on a 4-fold site of Ga, with 4 N at 1.89 to 1.90 Å.", "Si_Ga(+1)": "One Si lies on a 4-fold site of Ga, with 4 N at 1.78 to 1.79 Å."}, "primitive_cell_Å": ["3.1839 0.0000 0.0000", "-1.5920 2.7574 0.0000", "0.0000 0.0000 5.1846"], "supercell_matrix": [[3, -1, 1], [-2, -3, 2], [1, -2, -2]], "nearest_image_Å": 12.6}, "run_times": ["r²SCAN relaxation in VASP, with core levels and a triplet's single point, 3 runs (156 atoms): 715 to 1,264 s each on 16 vCPUs (AMD EPYC, Intel Xeon).", "r²SCAN relaxation of the perfect cell in VASP, with core levels (156 atoms): 701 s on 16 vCPUs (AMD EPYC).", "r²SCAN single point in VASP, and its Bader charges in critic2, 4 runs (156 atoms): 605 to 890 s each on 16 vCPUs (AMD EPYC).", "r²SCAN single points without a core hole and with each, in VASP, from a semilocal warm-up, 4 runs (156 atoms): 641 to 1,700 s each on 16 vCPUs (AMD EPYC, Intel Xeon).", "HSE06 single point without a core hole, in VASP, from a semilocal warm-up, 4 runs (156 atoms): 2,402 to 3,015 s each on 16 vCPUs (AMD EPYC).", "HSE06 single point with a core hole, in VASP, from a semilocal warm-up, 6 runs (156 atoms): 1,726 to 2,897 s each on 16 vCPUs (AMD EPYC, Intel Xeon).", "PBEsol single points without a core hole and with each, in VASP, from a semilocal warm-up, 4 runs (156 atoms): 357 to 1,177 s each on 16 vCPUs (AMD EPYC).", "PBEsol single point without a core hole, in VASP, from a semilocal warm-up (156 atoms): 181 s on 16 vCPUs (Intel Xeon)."]}